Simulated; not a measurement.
{"material": "amorphous SiO₂/largely crystalline HfO₂ with an oxide layer of 75% Po and 25% Ga", "family": "dipole layers between amorphous silica and largely crystalline hafnia", "design": {"dopant": "Po", "codopant": "Ga", "share": 25}, "added_cations_1e14_per_cm2": {"Ga": 1.81, "Po": 5.44}, "method": "Learned potentials made this structure. NEP89 quenched the two films, and PET-MAD relaxed them, and then, with every mass set to 25 u, melted the middle of the stack at 5000 K, held it at 3200 K for 4.5 ps, cooled it to 1400 K in 9 ps and then to 100 K, and relaxed it. r²SCAN at 500 eV (PAW, Γ point, dipole correction) then relaxed it for up to 12 steps, towards 0.12 eV/Å. Atoms tagged 0 stayed where the potentials put them, and those tagged 2 moved as one body. The undoped stacks' and crystalline oxides' values were calculated beforehand in the DFT code, with the same PAW files. A threshold shift is the vacuum step of a blank, which is the same stack with a layer of HfO₂, less this stack's.", "check_against_measurements": "This method missed its check: for six elements, differences between mean shifts were 0.32 V off, where 0.25 was allowed and predicting no change gives 0.44. That supports a large change's direction, and not its size. The other quantities are unchecked. No measured shift was compared for Ga. No measured shift was compared for Po.", "limits": "There is no silicon channel, gate metal or fixed charge, and the layer was put at the interface by hand. The potentials have no explicit long-range electrostatics. PET-MAD's energies favour large dipoles more than r²SCAN's do, so it probably exaggerates differences between layers. The slab's free faces can set its gap. The melt's height is fixed by an assumed volume for each oxide, which the added thickness mostly repeats.", "note": "This is one small glass. Its step scatters from glass to glass by 0.6 to 1.2 V, depending on the layer, so only the mean of many is a prediction. A state's shares are as the DFT code divides it among the atoms, and another division would give other shares.", "zero_of_the_shifts": "The blank only adds HfO₂ to HfO₂, which should shift nothing, yet its vacuum step lies 0.26 ± 0.05 V from that of the stack with no layer, for an unknown cause. So the zero of these shifts is unsure by about that much, and those from the blank were mostly more negative than the measured ones.", "threshold_shift_of_all_cells_V": {"mean": -0.705, "standard_error": 0.066, "cells": 123, "mean_from_the_stack_with_no_layer": -0.446}, "r2SCAN": {"vacuum_step_hafnia_less_silica_eV": -1.597, "slab_gap_eV": 0.674, "highest_filled_state_shares": {"O": 0.94, "Si": 0.06, "Hf": 0.0, "Po": 0.0, "Ga": 0.0}, "lowest_empty_state_shares": {"O": 0.47, "Si": 0.01, "Hf": 0.04, "Po": 0.47, "Ga": 0.0}, "threshold_shift_V": 0.646, "largest_force_left_eV_per_angstrom": 0.868, "dopants": {"Ga": {"effective_coordination_number": 3.89, "oxygen_bond_angstrom": 1.853, "share_of_its_oxygens_on_Si": 0.5, "share_of_its_oxygens_on_Hf": 0.5}, "Po": {"effective_coordination_number": 3.62, "oxygen_bond_angstrom": 2.089, "share_of_its_oxygens_on_Si": 0.25, "share_of_its_oxygens_on_Hf": 0.7}}, "Si_O_Si_bridges": 41, "oxygens_on_one_Si": 14, "O_O_bonds": 0}, "structure_from_the_learned_potentials": {"cell_angstrom": [10.5, 10.5, 29.0], "elements": "O O O O Si O O Si O O O Si O O Si O O Si O O O O O O O O O O Si O Si O Si O O Si O Si O O O O Si O Si O O Si O O Si Si Si O O Si O O O O O Si Si O Si Si O Si Si Si O O O O O O O O O O Hf Hf Hf Hf Hf O Hf O O Hf Hf O O O O O O O O Hf O O O Hf Hf O Hf O O Hf Hf O Hf O O Hf O O O O O O Hf O O Hf Hf Hf O O Hf Hf Hf O Hf O O O O O O O O O Po Po Ga O Po O Po O O O O Ga O O O O Po O O O O Po O", "tags": "01000010101100001000110010110110011101110110101010101000111111100011011021212121222121112212122222112212122111122221211112211211211122221111122111111111111111111111111", "positions_angstrom": [[1.927, 1.31, 7.532], [6.852, 9.238, 11.799], [3.949, 4.829, 5.761], [0.362, 1.265, 5.412], [1.901, 1.433, 5.9], [4.692, 8.739, 5.277], [6.598, 4.872, 12.738], [2.369, 4.428, 5.891], [2.966, 1.254, 10.955], [0.579, 6.617, 7.335], [0.595, 7.097, 12.433], [5.542, 4.787, 11.564], [9.398, 4.539, 7.112], [5.057, 4.369, 7.962], [8.849, 8.543, 5.957], [2.846, 0.21, 5.385], [1.707, 9.313, 11.662], [0.757, 1.27, 8.649], [10.086, 7.746, 5.236], [2.122, 8.178, 5.756], [9.256, 9.586, 12.82], [2.245, 2.367, 13.476], [7.41, 8.107, 5.324], [7.438, 3.297, 8.338], [4.983, 2.397, 9.557], [5.612, 6.641, 6.571], [4.675, 7.78, 9.231], [2.418, 7.121, 10.533], [5.364, 5.053, 6.531], [0.784, 4.028, 11.868], [3.773, 2.635, 10.623], [6.166, 9.104, 7.395], [8.04, 3.655, 6.86], [2.73, 3.776, 10.115], [0.343, 5.047, 9.466], [8.976, 8.192, 9.252], [9.86, 1.13, 7.844], [1.616, 0.308, 11.071], [5.093, 0.542, 12.341], [0.544, 2.524, 9.63], [2.357, 2.89, 5.338], [8.72, 9.676, 10.061], [7.699, 3.696, 16.503], [6.804, 4.389, 6.05], [1.114, 3.882, 10.274], [1.598, 4.3, 7.347], [4.348, 8.613, 11.671], [5.981, 8.136, 6.088], [7.91, 1.133, 11.793], [1.528, 5.65, 5.136], [5.417, 9.786, 11.324], [9.491, 1.085, 6.257], [5.992, 3.574, 8.996], [8.904, 10.156, 5.805], [3.611, 9.394, 7.583], [0.962, 7.053, 5.818], [4.552, 3.435, 11.881], [0.01, 7.927, 9.893], [7.938, 7.111, 9.734], [1.115, 0.02, 9.572], [6.393, 4.453, 10.267], [8.296, 9.999, 11.598], [4.005, 7.372, 10.635], [8.875, 8.168, 7.531], [4.966, 9.235, 8.474], [0.256, 5.11, 7.85], [4.588, 6.044, 11.332], [0.401, 7.219, 14.035], [3.306, 9.262, 5.984], [1.088, 7.885, 11.079], [5.302, 10.199, 9.742], [8.444, 2.309, 6.037], [2.563, 6.574, 23.801], [6.036, 5.308, 20.208], [2.559, 1.325, 23.804], [9.55, 0.094, 20.179], [6.061, 9.014, 23.86], [9.572, 5.402, 20.105], [4.308, 1.364, 21.85], [4.662, 6.287, 14.289], [9.561, 5.203, 22.33], [4.311, 2.618, 23.434], [0.812, 7.866, 23.432], [1.814, 7.883, 16.648], [7.81, 7.867, 23.432], [0.545, 8.223, 19.698], [4.551, 1.3, 19.738], [3.742, 4.114, 15.487], [7.81, 1.367, 21.849], [0.811, 2.616, 23.433], [4.234, 3.078, 17.134], [2.562, 9.015, 23.864], [6.08, 10.365, 20.138], [0.812, 4.088, 22.044], [0.807, 1.366, 21.848], [2.561, 3.766, 23.862], [9.56, 6.571, 23.802], [7.808, 6.617, 21.847], [0.859, 4.121, 17.924], [4.213, 6.039, 19.411], [6.059, 6.573, 23.802], [9.561, 3.762, 23.855], [4.936, 7.804, 19.007], [2.563, 10.453, 22.335], [0.411, 2.604, 16.6], [6.061, 1.324, 23.804], [6.061, 5.203, 22.331], [3.218, 2.734, 19.015], [0.244, 1.064, 14.905], [7.81, 4.577, 19.571], [6.415, 8.929, 18.54], [7.81, 9.34, 22.044], [6.061, 10.453, 22.334], [9.562, 9.011, 23.855], [6.062, 3.765, 23.859], [0.904, 10.095, 19.322], [4.309, 6.614, 21.845], [0.025, 6.931, 17.315], [2.516, 6.829, 18.183], [7.512, 0.31, 17.996], [6.2, 2.501, 19.745], [4.311, 4.088, 22.044], [4.31, 7.865, 23.432], [8.903, 2.906, 19.527], [2.667, 0.167, 20.146], [7.811, 2.618, 23.432], [8.722, 7.4, 16.432], [6.4, 0.759, 16.425], [4.311, 9.338, 22.045], [2.355, 5.222, 20.165], [0.723, 6.408, 19.259], [7.89, 1.254, 19.746], [9.562, 10.453, 22.332], [0.815, 9.339, 22.045], [2.561, 5.203, 22.332], [7.81, 4.089, 22.043], [6.854, 7.01, 15.399], [2.442, 1.971, 16.375], [7.489, 4.216, 15.013], [0.751, 8.698, 14.684], [5.905, 9.283, 16.564], [9.561, 1.321, 23.805], [0.81, 6.614, 21.847], [4.782, 1.435, 15.002], [5.231, 8.256, 14.751], [0.03, 2.579, 13.21], [9.802, 9.915, 14.539], [1.382, 9.583, 17.462], [6.488, 1.855, 13.135], [8.826, 9.249, 15.907], [2.803, 0.828, 14.753], [1.68, 6.453, 14.84], [8.939, 2.66, 16.499], [0.611, 1.517, 18.345], [0.487, 1.046, 11.953], [6.392, 5.506, 14.407], [4.775, 1.05, 17.741], [9.519, 6.694, 14.625], [7.88, 4.882, 17.593], [4.578, 4.794, 17.961], [2.609, 4.739, 14.026], [3.484, 8.555, 15.691], [0.787, 3.866, 14.901], [7.354, 0.786, 14.613], [6.324, 2.839, 16.816], [1.242, 3.066, 19.651], [7.846, 7.712, 18.241]]}, "structure_after_r2SCAN": {"cell_angstrom": [10.5, 10.5, 29.0], "elements": "O O O O Si O O Si O O O Si O O Si O O Si O O O O O O O O O O Si O Si O Si O O Si O Si O O O O Si O Si O O Si O O Si Si Si O O Si O O O O O Si Si O Si Si O Si Si Si O O O O O O O O O O Hf Hf Hf Hf Hf O Hf O O Hf Hf O O O O O O O O Hf O O O Hf Hf O Hf O O Hf Hf O Hf O O Hf O O O O O O Hf O O Hf Hf Hf O O Hf Hf Hf O Hf O O O O O O O O O Po Po Ga O Po O Po O O O O Ga O O O O Po O O O O Po O", "tags": "01000010101100001000110010110110011101110110101010101000111111100011011021212121222121112212122222112212122111122221211112211211211122221111122111111111111111111111111", "positions_angstrom": [[1.927, 1.31, 7.532], [6.856, 9.218, 11.868], [3.949, 4.829, 5.761], [0.362, 1.265, 5.412], [1.901, 1.433, 5.9], [4.692, 8.739, 5.277], [6.255, 4.873, 12.784], [2.369, 4.428, 5.891], [2.949, 1.201, 10.886], [0.579, 6.617, 7.335], [0.603, 7.089, 12.452], [5.374, 4.718, 11.498], [9.398, 4.539, 7.112], [5.057, 4.369, 7.962], [8.849, 8.543, 5.957], [2.846, 0.21, 5.385], [1.685, 9.262, 11.625], [0.757, 1.27, 8.649], [10.086, 7.746, 5.236], [2.122, 8.178, 5.756], [9.218, 9.65, 12.887], [2.29, 2.226, 13.565], [7.41, 8.107, 5.324], [7.438, 3.297, 8.338], [5.009, 2.313, 9.475], [5.612, 6.641, 6.571], [4.62, 7.774, 9.193], [2.35, 7.089, 10.491], [5.364, 5.053, 6.531], [1.034, 3.998, 11.833], [3.754, 2.552, 10.485], [6.166, 9.104, 7.395], [8.04, 3.655, 6.86], [2.764, 3.687, 9.881], [0.351, 5.026, 9.465], [8.853, 8.156, 9.268], [9.86, 1.13, 7.844], [1.61, 0.251, 11.03], [5.066, 0.455, 12.315], [0.526, 2.496, 9.661], [2.357, 2.89, 5.338], [8.724, 9.694, 10.093], [7.661, 3.886, 16.368], [6.804, 4.389, 6.05], [1.18, 3.862, 10.209], [1.598, 4.3, 7.347], [4.349, 8.527, 11.647], [5.981, 8.136, 6.088], [7.87, 1.143, 11.784], [1.528, 5.65, 5.136], [5.424, 9.702, 11.318], [9.491, 1.085, 6.257], [5.989, 3.542, 8.97], [8.904, 10.156, 5.805], [3.611, 9.394, 7.583], [0.962, 7.053, 5.818], [4.429, 3.35, 11.784], [-0.081, 7.883, 9.913], [7.763, 7.183, 9.747], [1.087, -0.013, 9.538], [6.35, 4.35, 10.306], [8.285, 10.001, 11.61], [3.936, 7.343, 10.569], [8.875, 8.168, 7.531], [4.966, 9.235, 8.474], [0.256, 5.11, 7.85], [4.445, 5.968, 11.209], [0.398, 7.292, 14.036], [3.306, 9.262, 5.984], [1.029, 7.851, 11.042], [5.32, 10.16, 9.757], [8.444, 2.309, 6.037], [2.491, 6.838, 23.667], [5.987, 5.581, 20.06], [2.487, 1.589, 23.67], [9.413, 0.459, 20.027], [5.989, 9.278, 23.725], [9.634, 5.719, 20.0], [4.236, 1.628, 21.715], [4.506, 6.551, 14.254], [9.49, 5.467, 22.195], [4.24, 2.881, 23.299], [0.74, 8.13, 23.297], [1.785, 8.148, 16.574], [7.738, 8.131, 23.297], [0.363, 8.555, 19.508], [4.397, 1.33, 19.595], [4.067, 4.162, 15.262], [7.738, 1.631, 21.714], [0.74, 2.88, 23.298], [4.266, 3.367, 17.152], [2.49, 9.278, 23.729], [6.027, 10.547, 20.041], [0.741, 4.352, 21.909], [0.735, 1.629, 21.713], [2.49, 4.029, 23.727], [9.488, 6.835, 23.667], [7.737, 6.88, 21.712], [0.852, 4.445, 17.883], [4.184, 6.377, 19.355], [5.988, 6.837, 23.667], [9.49, 4.026, 23.72], [4.962, 8.122, 18.985], [2.492, 10.717, 22.2], [0.399, 2.93, 16.555], [5.989, 1.588, 23.67], [5.989, 5.467, 22.196], [3.162, 2.97, 18.986], [0.18, 1.162, 15.007], [7.844, 5.248, 19.305], [6.574, 9.067, 18.534], [7.739, 9.604, 21.909], [5.989, 10.717, 22.2], [9.49, 9.275, 23.72], [5.99, 4.029, 23.724], [0.74, 10.417, 19.154], [4.237, 6.878, 21.71], [0.045, 7.122, 17.242], [2.531, 7.22, 18.173], [7.452, 0.493, 17.938], [5.856, 2.608, 19.573], [4.239, 4.351, 21.91], [4.239, 8.129, 23.297], [8.53, 3.387, 19.256], [2.505, 0.373, 20.017], [7.74, 2.881, 23.298], [8.665, 7.328, 16.393], [6.279, 0.883, 16.368], [4.239, 9.602, 21.91], [2.328, 5.478, 20.054], [0.741, 6.732, 19.196], [7.692, 1.653, 19.621], [9.491, 10.716, 22.198], [0.743, 9.603, 21.911], [2.49, 5.466, 22.197], [7.739, 4.353, 21.908], [6.747, 7.088, 15.34], [2.454, 2.363, 16.409], [7.347, 4.316, 14.871], [0.702, 8.794, 14.656], [5.937, 9.361, 16.592], [9.49, 1.584, 23.67], [0.738, 6.878, 21.713], [4.727, 1.217, 14.907], [5.229, 8.414, 14.698], [0.252, 2.554, 13.161], [9.712, 10.019, 14.616], [1.365, 9.932, 17.258], [6.426, 1.827, 13.035], [8.763, 9.194, 15.936], [2.683, 0.851, 15.09], [1.724, 6.585, 14.849], [8.949, 2.941, 16.391], [0.527, 1.862, 18.299], [0.499, 0.987, 11.938], [6.139, 5.571, 14.415], [4.613, 1.224, 17.574], [9.534, 6.73, 14.637], [7.884, 5.251, 17.271], [4.48, 5.145, 17.849], [2.706, 4.922, 14.02], [3.469, 8.801, 15.605], [0.909, 4.029, 14.835], [7.321, 0.918, 14.61], [6.329, 2.998, 16.808], [1.276, 3.371, 19.578], [7.838, 7.604, 18.326]]}, "run_times": ["melt and quench of 2 cells with the learned potential PET-MAD, 64 runs (167 atoms): 2,151 to 11,276 s each on 4 vCPUs (AMD EPYC, Intel Xeon).", "r²SCAN relaxation, 127 runs (167 atoms): 520 to 3,984 s each on 16 vCPUs (AMD EPYC, Intel Xeon).", "HSE06 single point, 4 runs (167 atoms): 663 to 1,108 s each on 16 vCPUs (AMD EPYC, Intel Xeon)."]}